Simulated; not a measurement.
{"formula": "LaSeF", "space_group": "P4/nmm", "property": "Bader charges", "method": {"name": "r²SCAN, with Bader's analysis of the density", "program": "our DFT code", "known_error": "In our tests on over 100 crystals, our DFT code's and VASP's mean charges of an element differed by 0.01 e in the median, and by about 0.3 e at most, in perchlorates, where our DFT code's match a calculation with all the electrons."}, "notes": ["A Bader charge is not an oxidation state: in a salt it's usually smaller, and in an alloy it also counts how the atoms share the space.", "Our own script averages the atoms' charges, and gives any maximum of the density on a bond between two like atoms of a non-metal or metalloid to those atoms.", "The remaining notes are on the crystal's structure and ground state.", "The gap in r²SCAN is typically 20 to 30% too narrow, by our tests."], "caution": "The crystal's structure or ground state is in some doubt; see the notes after the results.", "values": {"mean_charges_e": {"La": 2.05, "Se": -1.21, "F": -0.84}, "mean_basin_volumes_Å3": {"La": 19.4, "Se": 30.0, "F": 12.5}}, "structure": {"origin_choice": 2, "cell": {"a": 4.157, "c": 7.171}, "sites": [["La", "2c", 0.25, 0.25, 0.2183], ["Se", "2c", 0.25, 0.25, 0.6515], ["F", "2a", 0.75, 0.25, 0]], "relaxed_in": "r²SCAN", "starting_structure": "a calculated one from the Alexandria database"}, "ground_state": {"method": "r²SCAN", "program": "our DFT code", "energy_above_hull_meV_per_atom": 8, "magnetic_order": "none"}, "notes_on_the_results": {"notes": ["The remaining notes are on the crystal's structure and ground state.", "The crystal lies 8 meV per atom above another structure of this formula, one from the Materials Project in space group P6_3/mmc."]}, "run_times": {"this_property": ["Our DFT code, r²SCAN single point with Bader charges (6 atoms, 294 k-points): 8 s on 4 vCPUs (AMD EPYC)."]}}